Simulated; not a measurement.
{"molecule": "FeI(CO)3", "what": "How tricarbonyliodoiron ionises, takes up an electron and breaks into ions, in the gas", "formula": "C3FeIO3", "ligands": {"CO": "carbonyl"}, "about": "Each species is calculated as one molecule in vacuum, in its lowest form found. Molecules are chosen to fill series, and some have never been made.", "series": ["The ions of MI(CO)3, in the gas", "The ions of Fe(CO)3X, in the gas", "The ions of FeIₙ(CO)3, in the gas", "The ions of FeI(CO)ₙ, in the gas", "Ions by the loss of I from MI(CO)3, in the gas", "Ions by the loss of X from Fe(CO)3X, in the gas", "Ions by the loss of I from FeI(CO)ₙ, in the gas", "Ions by the loss of CO from MI(CO)3, in the gas", "Ions by the loss of CO from Fe(CO)3X, in the gas", "Ions by the loss of CO from FeIₙ(CO)3, in the gas", "Ions by the loss of CO from FeI(CO)ₙ, in the gas"], "method": {"program": "PySCF 2.15.1, with density fitting. Our own code converges most of its orbitals, by direct minimisation, moves the atoms, and does some of its sums in a faster order.", "structures": "Relaxed in ωB97X-D3(BJ) and def2-TZVP (def2-SVP on C and H past 12 atoms), with core potentials beyond Kr, and with diffuse s and p functions for an anion. Differences of its forces gave the harmonic vibrations. Hirshfeld's charges and spins rest on spherical, spin-restricted Hartree–Fock atoms in their ground configurations, with fractional fillings.", "search": "A neutral's shapes, conformers and spins were searched with the learned potential OrbMol-v2, and then with DFT. Each ion was relaxed in its likely spins, first in def2-SVP, from the neutral's structure, from forms that the potential proposed and, with up to 8 atoms, from stretched and bent ones. It's the lowest form that any start reached, even if its bonds changed. Other isomers weren't searched for, and may lie lower.", "energies": "Differences of single points on those structures, with all electrons and scalar relativity (X2C), in x2c-TZVPPall with diffuse s, p and d functions (on H, x2c-TZVPall with a diffuse s). Each electronic state is the lowest found in ωB97X-D3(BJ), and the other methods start from it. Open shells are unrestricted, and so is a singlet where that was found to lower it. The main method is ωB97M-V, whose VV10 term is added after convergence, and B2GP-PLYP is a double hybrid. Each species has the spin that is lowest in ωB97M-V, unless all three other functionals put another lower. PBE0, and r²SCAN more so, tend to spread a hole or an extra electron too widely, which makes such ions too stable. An anion counts only if it holds its electron, in ωB97M-V and at its own structure, since the energy of one that doesn't depends on the basis.", "CCSD(T)": "On BHandHLYP's determinant of the same state, in x2c-QZVPPall with diffuse s to f functions (on H, x2c-TZVPPall with diffuse s and p). The empty orbitals are cut to the natural ones with fillings over about 10⁻⁴, and MP2 adds the rest. The valence is correlated, with the outer core of groups 1 to 12 and the filled d shell of groups 13 and 14. It isn't extrapolated to a complete basis.", "shared_terms": "Every method's value includes the same spin–orbit shift, from two-component X2C with Boettger's screening, in a split-valence basis, with 30% exact and 70% non-collinear Slater exchange, whose spin part is scaled where a transition metal's spin would otherwise change. In tests that scaling itself lowered a state by up to 0.14 eV (2% of an ionisation energy), and which states had it isn't recorded. The shift can also miss much of a degenerate level's lowering, which matters most in small radicals of heavy metals. Adiabatic values and thresholds are for 0 K, with the same unscaled zero-point energies. Vertical ones have none. An affinity is positive where the anion lies below the neutral.", "neutrals_whose_search_was_refined_in_PBE0-D3(BJ)_in_dft": ["Fe(CO)3", "FeI(CO)2", "CO"]}, "checks_against_measurements": ["On 24 measured vertical ionisation energies of transition metals' compounds (d⁰ and d¹⁰ halides and oxides, metallocenes and two carbonyls), ωB97M-V is off by a mean of 0.22 eV (2.3%), which passes the limit of 5% that was set beforehand, as do its trends. It had no case like this one, so this counts as unchecked.", "On 23 measured adiabatic ionisation energies of transition metals' compounds (small oxides, carbonyls, Cp compounds and three monofluorides), ωB97M-V is off by a mean of 0.22 eV (2.9%), which passes the limit of 5% that was set beforehand, as do its trends. It had no case like this one, so this counts as unchecked.", "On 36 measured adiabatic electron affinities of transition metals' compounds (mostly oxides and carbonyls, with only two halides), ωB97M-V is off by a mean of 0.20 eV (9.8%), which passes the limit of 12% that was set beforehand, as do its trends. It had no case like this one, so this counts as unchecked.", "On 14 measured vertical detachment energies (two thirds of them of metal halides' closed-shell anions), ωB97M-V is off by a mean of 0.13 eV (2.7%), but that is too few to judge. It gave no value for 1 more. Its mean signed error is -2.0%, and its largest is 0.22 eV. Its differences between related molecules are 17% off, and 5 of the 5 that are clearly not zero have the right sign. The other methods' mean errors are PBE0-D3(BJ) 11.1% on 14, r²SCAN-D4 15.0% on 14, B2GP-PLYP-D3(BJ) 5.4% on 14, CCSD(T) 1.2% on 14.", "On 16 measured thresholds of dissociative ionisation (of halomethanes, three hydrides and three carbonyls), ωB97M-V is off by a mean of 0.25 eV (2.1%), which passes the limit of 3% that was set beforehand, as do its trends. It had no case like this one, so this counts as unchecked.", "Vertical affinities and the other thresholds have no check of their own."], "check_of_the_search": "120 of these molecules, of up to 25 atoms, were drawn at random and calculated again from other starts, with twice the search. Of 63 main-group ones, 59 kept their ionisation energies and adiabatic affinity within 0.05 eV (about 0.5% of an ionisation energy), and in 1 a value changed by over 0.2 eV or only one search found the ion. Of 57 with a transition metal, 54 kept their ionisation energies and adiabatic affinity within 0.05 eV (about 0.5% of an ionisation energy), and in none a value changed by over 0.2 eV or only one search found the ion.", "check_in_a_second_code": "Psi4 1.11 repeated ωB97M-V's single points for 56 small molecules drawn at random, from its own first guess and with no search for the electronic state. Of 99 adiabatic ionisation energies and affinities, 88 agree within 0.02 eV (about 0.2% of an ionisation energy, or 1% of an affinity), and 9 differ by over 0.1 eV. In 8 of those Psi4's total energies are the higher, as they would be if it stopped in a higher state. The median difference is 0.3 meV. ", "doubts": ["ωB97X-D3(BJ)'s bonds from iodine to heavy atoms are often 1 to 2% shorter than PBE0-D3(BJ)'s, and probably too short and stiff. We estimate that this lowers every method's vertical affinity and detachment energy by about 0.05 eV for each iodine, and by up to 0.3 eV (10 to 17%) in SnI4.", "Some of these results are doubtful; see the notes after them."], "ionisation": {"vertical_ionisation_energy": {"eV": {"ωB97M-V": 8.31, "PBE0-D3(BJ)": 8.32, "r²SCAN-D4": 8.51, "B2GP-PLYP-D3(BJ)": 8.91, "CCSD(T)": 8.43}, "agreement": "They agree on its sign, and span 0.60 eV (7% of ωB97M-V's).", "of_which_eV": {"spin–orbit": -0.05}}, "adiabatic_ionisation_energy": {"eV": {"ωB97M-V": 7.53, "PBE0-D3(BJ)": 7.83, "r²SCAN-D4": 8.54, "B2GP-PLYP-D3(BJ)": 8.51, "CCSD(T)": 7.91}, "agreement": "They agree on its sign, and span 1.01 eV (13% of ωB97M-V's).", "of_which_eV": {"zero-point": -0.09, "spin–orbit": -0.01}}, "the_ion's_relaxation_from_the_neutral's_structure_in_ωB97M-V_eV": -0.72, "the_orbital_that_is_emptied_in_ωB97M-V": {"percent_on": {"Fe 3d": 76, "C 2p": 8, "I 5p": 8, "O 2p": 7}, "rms_radius_Å": 1.4, "without_that_electron_it_is_a": "triplet"}}, "attachment": {"vertical_electron_affinity": {"eV": {"ωB97M-V": 1.35, "PBE0-D3(BJ)": 1.44, "r²SCAN-D4": 1.71, "B2GP-PLYP-D3(BJ)": 0.96, "CCSD(T)": 1.57}, "agreement": "They agree on its sign, and span 0.75 eV (56% of ωB97M-V's).", "of_which_eV": {"spin–orbit": -0.01}}, "adiabatic_electron_affinity": {"eV": {"ωB97M-V": 2.59, "PBE0-D3(BJ)": 2.75, "r²SCAN-D4": 3.0, "B2GP-PLYP-D3(BJ)": 2.1, "CCSD(T)": 2.81}, "agreement": "They agree on its sign, and span 0.90 eV (35% of ωB97M-V's).", "of_which_eV": {"zero-point": 0.05, "spin–orbit": -0.01}}, "anion's_vertical_detachment_energy": {"eV": {"ωB97M-V": 3.07, "PBE0-D3(BJ)": 3.27, "r²SCAN-D4": 3.28, "B2GP-PLYP-D3(BJ)": 2.66, "CCSD(T)": 3.11}, "agreement": "They agree on its sign, and span 0.62 eV (20% of ωB97M-V's).", "of_which_eV": {"spin–orbit": -0.08}}, "the_ion's_relaxation_from_the_neutral's_structure_in_ωB97M-V_eV": -1.2, "the_extra_electron's_orbital_in_the_relaxed_anion_in_ωB97M-V": {"percent_on": {"Fe 3d": 66, "C 2s": 10, "I 5p": 9, "C 2p": 9}, "rms_radius_Å": 1.5, "without_that_electron_it_is_a": "doublet"}}, "breaking": {"a_threshold_is": "The least energy that an electron has to bring, for two parts at rest in their lowest forms. An ion can appear later than that, since no barrier or rate of breaking is calculated, and attachment happens only at the molecule's resonances, which aren't calculated either. A negative threshold means that the step gives out energy. To break a bond into neutrals or an ion pair, an electron usually has to excite the molecule first, which can take several eV more than the energy given. Only the breaks that are listed were calculated, and another, such as one within a ligand or the loss of H2 or HX, may need less.", "breaks": [{"parts": [{"species": "Fe(CO)3", "name": "tricarbonyliron", "spins": {"Fe(CO)3": "triplet", "Fe(CO)3⁺": "quartet", "Fe(CO)3⁻": "doublet"}, "in_ωB97M-V_eV": {"adiabatic ionisation energy": 6.62, "adiabatic electron affinity": 1.36}}, {"species": "I", "name": "iodine atom", "spins": {"I": "doublet", "I⁺": "triplet", "I⁻": "singlet"}, "in_ωB97M-V_eV": {"adiabatic ionisation energy": 10.32, "adiabatic electron affinity": 2.92}}], "thresholds": [{"bond dissociation energy at 0 K": "FeI(CO)3 → Fe(CO)3 + I", "eV": {"ωB97M-V": 2.49, "PBE0-D3(BJ)": 2.5, "r²SCAN-D4": 2.44, "B2GP-PLYP-D3(BJ)": 2.61, "CCSD(T)": 2.54}, "agreement": "They agree on its sign, and span 0.17 eV (7% of ωB97M-V's).", "of_which_eV": {"zero-point": -0.07, "spin–orbit": -0.28}}, {"dissociative ionisation": "e⁻ + FeI(CO)3 → Fe(CO)3⁺ + I + 2 e⁻", "eV": {"ωB97M-V": 9.12, "PBE0-D3(BJ)": 9.55, "r²SCAN-D4": 10.28, "B2GP-PLYP-D3(BJ)": 9.92, "CCSD(T)": 9.71}, "agreement": "They agree on its sign, and span 1.16 eV (13% of ωB97M-V's).", "of_which_eV": {"zero-point": -0.1, "spin–orbit": -0.28}, "dissociation_energy_of_FeI(CO)3⁺_into_these_in_ωB97M-V_eV": 1.59}, {"dissociative ionisation": "e⁻ + FeI(CO)3 → Fe(CO)3 + I⁺ + 2 e⁻", "eV": {"ωB97M-V": 12.82, "PBE0-D3(BJ)": 12.86, "r²SCAN-D4": 12.82, "B2GP-PLYP-D3(BJ)": 12.88, "CCSD(T)": 12.8}, "agreement": "They agree on its sign, and span 0.08 eV (1% of ωB97M-V's).", "of_which_eV": {"zero-point": -0.07, "spin–orbit": -0.49}, "dissociation_energy_of_FeI(CO)3⁺_into_these_in_ωB97M-V_eV": 5.29}, {"dissociative attachment": "e⁻ + FeI(CO)3 → Fe(CO)3⁻ + I", "eV": {"ωB97M-V": 1.14, "PBE0-D3(BJ)": 0.92, "r²SCAN-D4": 0.53, "B2GP-PLYP-D3(BJ)": 1.13, "CCSD(T)": 0.8}, "agreement": "They agree on its sign, and span 0.61 eV (54% of ωB97M-V's).", "of_which_eV": {"zero-point": -0.07, "spin–orbit": -0.28}, "dissociation_energy_of_FeI(CO)3⁻_into_these_in_ωB97M-V_eV": 3.73}, {"dissociative attachment": "e⁻ + FeI(CO)3 → Fe(CO)3 + I⁻", "eV": {"ωB97M-V": -0.43, "PBE0-D3(BJ)": -0.47, "r²SCAN-D4": -0.56, "B2GP-PLYP-D3(BJ)": -0.3, "CCSD(T)": -0.39}, "agreement": "They agree on its sign, and span 0.26 eV (60% of ωB97M-V's).", "of_which_eV": {"zero-point": -0.07, "spin–orbit": 0.03}, "dissociation_energy_of_FeI(CO)3⁻_into_these_in_ωB97M-V_eV": 2.16}, {"ion pair": "e⁻ + FeI(CO)3 → Fe(CO)3⁺ + I⁻ + e⁻", "eV": {"ωB97M-V": 6.19, "PBE0-D3(BJ)": 6.58, "r²SCAN-D4": 7.27, "B2GP-PLYP-D3(BJ)": 7.01, "CCSD(T)": 6.77}, "agreement": "They agree on its sign, and span 1.08 eV (17% of ωB97M-V's).", "of_which_eV": {"zero-point": -0.1, "spin–orbit": 0.02}}]}, {"parts": [{"species": "FeI(CO)2", "name": "dicarbonyliodoiron", "spins": {"FeI(CO)2": "quartet", "FeI(CO)2⁺": "quintet", "FeI(CO)2⁻": "triplet"}, "in_ωB97M-V_eV": {"adiabatic ionisation energy": 7.74, "adiabatic electron affinity": 1.93}}, {"species": "CO", "name": "carbon monoxide", "spins": {"CO": "singlet", "CO⁺": "doublet"}, "in_ωB97M-V_eV": {"adiabatic ionisation energy": 14.21}, "notes": ["No form of CO⁻ was found that holds its electron and lies less than 1 eV above CO, in ωB97X-D3(BJ) and without zero-point energy."]}], "thresholds": [{"bond dissociation energy at 0 K": "FeI(CO)3 → FeI(CO)2 + CO", "eV": {"ωB97M-V": 0.59, "PBE0-D3(BJ)": 0.91, "r²SCAN-D4": 1.44, "B2GP-PLYP-D3(BJ)": 1.52, "CCSD(T)": 1.11}, "agreement": "They agree on its sign, and span 0.93 eV (158% of ωB97M-V's).", "of_which_eV": {"zero-point": -0.15, "spin–orbit": 0.01}}, {"dissociative ionisation": "e⁻ + FeI(CO)3 → FeI(CO)2⁺ + CO + 2 e⁻", "eV": {"ωB97M-V": 8.33, "PBE0-D3(BJ)": 8.73, "r²SCAN-D4": 9.54, "B2GP-PLYP-D3(BJ)": 9.37, "CCSD(T)": 8.81}, "agreement": "They agree on its sign, and span 1.21 eV (15% of ωB97M-V's).", "of_which_eV": {"zero-point": -0.15, "spin–orbit": -0.01}, "dissociation_energy_of_FeI(CO)3⁺_into_these_in_ωB97M-V_eV": 0.8}, {"dissociative ionisation": "e⁻ + FeI(CO)3 → FeI(CO)2 + CO⁺ + 2 e⁻", "eV": {"ωB97M-V": 14.81, "PBE0-D3(BJ)": 14.88, "r²SCAN-D4": 15.27, "B2GP-PLYP-D3(BJ)": 15.55, "CCSD(T)": 15.11}, "agreement": "They agree on its sign, and span 0.74 eV (5% of ωB97M-V's).", "of_which_eV": {"zero-point": -0.15, "spin–orbit": 0.01}, "dissociation_energy_of_FeI(CO)3⁺_into_these_in_ωB97M-V_eV": 7.28}, {"dissociative attachment": "e⁻ + FeI(CO)3 → FeI(CO)2⁻ + CO", "eV": {"ωB97M-V": -1.34, "PBE0-D3(BJ)": -1.26, "r²SCAN-D4": -1.21, "B2GP-PLYP-D3(BJ)": -0.47, "CCSD(T)": -1.22}, "agreement": "They agree on its sign, and span 0.87 eV (65% of ωB97M-V's).", "of_which_eV": {"zero-point": -0.14, "spin–orbit": 0.02}, "dissociation_energy_of_FeI(CO)3⁻_into_these_in_ωB97M-V_eV": 1.25}, {"ion pair": "e⁻ + FeI(CO)3 → FeI(CO)2⁻ + CO⁺ + e⁻", "eV": {"ωB97M-V": 12.87, "PBE0-D3(BJ)": 12.71, "r²SCAN-D4": 12.62, "B2GP-PLYP-D3(BJ)": 13.55, "CCSD(T)": 12.77}, "agreement": "They agree on its sign, and span 0.93 eV (7% of ωB97M-V's).", "of_which_eV": {"zero-point": -0.14, "spin–orbit": 0.02}}]}], "notes": ["In ωB97M-V the lowest dissociative ionisation here is e⁻ + FeI(CO)3 → FeI(CO)2⁺ + CO + 2 e⁻, at 8.33 eV. It's the lowest in the other methods too.", "In ωB97M-V the lowest dissociative attachment here is e⁻ + FeI(CO)3 → FeI(CO)2⁻ + CO, at -1.34 eV. It's the lowest in the other methods too."]}, "structures": [{"species": "FeI(CO)3", "spin": "doublet", "⟨S²⟩_in_ωB97M-V": 0.78, "spins_relaxed": ["doublet", "quartet"], "electronic_energies_of_other_low_spins_over_this_one_eV": {"quartet": {"ωB97M-V": -0.02, "PBE0-D3(BJ)": 0.13, "r²SCAN-D4": 0.4, "B2GP-PLYP-D3(BJ)": 0.54}}, "starts_relaxed": {"by the learned potential": 34, "by DFT": 11}, "in_ωB97X-D3(BJ)": {"parts": [{"part": "Fe", "count": 1, "Hirshfeld_charge_e": 0.06, "Hirshfeld_spin": 1.12}, {"part": "I", "count": 1, "distances_Å": {"Fe–I": 2.528}, "Hirshfeld_charge_e": -0.2, "Hirshfeld_spin": -0.02}, {"part": "CO", "count": 2, "distances_Å": {"Fe–C": 1.859}, "Hirshfeld_charge_e": 0.07, "Hirshfeld_spin": -0.02}, {"part": "CO", "count": 1, "distances_Å": {"Fe–C": 1.794}, "Hirshfeld_charge_e": 0.01, "Hirshfeld_spin": -0.06}], "angles_degrees": {"C–Fe–C": [94, 173], "C–Fe–I": [86, 180]}, "zero_point_energy_eV": 0.709, "harmonic_wavenumbers_cm⁻¹": "37 90 91 95 97 222 343 388 407 418 446 488 542 609 617 2140 2175 2229", "atoms_Å": "Fe 0.000 0.000 0.000; I -1.103 0.473 -2.225; C 1.282 -0.934 -0.968; O 2.056 -1.499 -1.567; C -1.384 0.978 0.763; O -2.229 1.575 1.217; C 0.783 -0.338 1.578; O 1.279 -0.551 2.579"}}, {"species": "FeI(CO)3⁺", "spin": "quintet", "⟨S²⟩_in_ωB97M-V": 6.03, "spins_relaxed": ["singlet", "triplet", "quintet"], "electronic_energies_of_other_low_spins_over_this_one_eV": {"triplet": {"ωB97M-V": 0.32, "PBE0-D3(BJ)": 0.2, "r²SCAN-D4": -0.08, "B2GP-PLYP-D3(BJ)": 0.21}}, "starts_relaxed": {"by the learned potential": 38, "by DFT": 19}, "in_ωB97X-D3(BJ)": {"parts": [{"part": "Fe", "count": 1, "Hirshfeld_charge_e": 0.32, "Hirshfeld_spin": 3.46}, {"part": "I", "count": 1, "distances_Å": {"Fe–I": 2.422}, "Hirshfeld_charge_e": -0.01, "Hirshfeld_spin": 0.37}, {"part": "CO", "count": 2, "distances_Å": {"Fe–C": 2.145}, "Hirshfeld_charge_e": 0.24, "Hirshfeld_spin": 0.06}, {"part": "CO", "count": 1, "distances_Å": {"Fe–C": 2.142}, "Hirshfeld_charge_e": 0.21, "Hirshfeld_spin": 0.04}], "angles_degrees": {"C–Fe–C": [101, 128], "C–Fe–I": [102, 110]}, "zero_point_energy_eV": 0.618, "harmonic_wavenumbers_cm⁻¹": "35 36 50 54 59 210 243 252 260 273 276 286 294 322 335 2318 2324 2335", "atoms_Å": "Fe 0.000 0.000 0.000; I -1.665 -1.161 -1.321; C 1.935 -0.251 -0.891; O 2.872 -0.474 -1.452; C -0.846 1.771 0.867; O -1.414 2.646 1.261; C 0.165 -1.267 1.719; O 0.158 -2.003 2.558"}}, {"species": "FeI(CO)3⁻", "spin": "triplet", "⟨S²⟩_in_ωB97M-V": 2.11, "spins_relaxed": ["singlet", "triplet"], "electronic_energies_of_other_low_spins_over_this_one_eV": {"singlet": {"ωB97M-V": 0.52, "PBE0-D3(BJ)": 0.5, "r²SCAN-D4": 0.45, "B2GP-PLYP-D3(BJ)": -0.92, "note": "This is a mixture of spins (⟨S²⟩ is 1.02 in ωB97M-V), so the pure singlet's gap may differ much. It's probably about twice as large."}}, "starts_relaxed": {"by the learned potential": 36, "by DFT": 14}, "in_ωB97X-D3(BJ)": {"parts": [{"part": "Fe", "count": 1, "Hirshfeld_charge_e": -0.1, "Hirshfeld_spin": 1.95}, {"part": "I", "count": 1, "distances_Å": {"Fe–I": 2.561}, "Hirshfeld_charge_e": -0.43, "Hirshfeld_spin": 0.12}, {"part": "CO", "count": 3, "distances_Å": {"Fe–C": 1.825}, "Hirshfeld_charge_e": -0.16, "Hirshfeld_spin": -0.03}], "angles_degrees": {"C–Fe–C": [99], "C–Fe–I": [118, 119]}, "zero_point_energy_eV": 0.662, "harmonic_wavenumbers_cm⁻¹": "40 44 68 72 74 192 322 372 373 442 472 472 548 548 559 1991 1991 2093", "atoms_Å": "Fe 0.000 0.000 0.000; I 0.050 -2.244 1.233; C -0.990 1.366 0.696; O -1.603 2.253 1.101; C 1.574 0.888 -0.251; O 2.547 1.477 -0.429; C -0.626 0.048 -1.713; O -1.014 0.123 -2.795"}}], "notes_on_the_results": {"doubts": ["ωB97M-V is 0.59 eV from CCSD(T) for e⁻ + FeI(CO)3 → Fe(CO)3⁺ + I + 2 e⁻ (and over 0.35 eV for the adiabatic ionisation energy and 3 more thresholds), so the main value is unsure.", "CCSD(T) is unsure, since its triples move it by 1.20 eV for e⁻ + FeI(CO)3 → FeI(CO)2⁺ + CO + 2 e⁻ (and over 0.6 eV for the adiabatic ionisation energy and 4 more thresholds).", "The double hybrid lies 0.74 eV outside the other functionals' range for e⁻ + FeI(CO)3 → FeI(CO)2⁻ + CO (and over 0.6 eV for 1 more threshold). Either side may be wrong, as where one determinant describes a species badly.", "The spin–orbit shift, which is only rough for a transition metal's ions, is 0.49 eV for e⁻ + FeI(CO)3 → Fe(CO)3 + I⁺ + 2 e⁻.", "The methods disagree on the spin of FeI(CO)3: the quartet is lower in ωB97M-V, by up to 0.02 eV. The relaxed FeI(CO)3 is taken as the doublet in every method.", "The methods disagree on the spin of FeI(CO)3⁺: the triplet is lower in r²SCAN-D4, by up to 0.08 eV. The relaxed FeI(CO)3⁺ is taken as the quintet in every method.", "The methods disagree on the spin of FeI(CO)3⁻: the singlet is lower in B2GP-PLYP-D3(BJ), by up to 0.92 eV. The relaxed FeI(CO)3⁻ is taken as the triplet in every method.", "In the reference determinant of CCSD(T), FeI(CO)3⁻ is a mixture of spins (⟨S²⟩ is 2.55, against 2.00 for a pure triplet), which makes CCSD(T) and B2GP-PLYP-D3(BJ) less sure.", "In the reference determinant of CCSD(T), Fe(CO)3 is a mixture of spins (⟨S²⟩ is 2.20, against 2.00 for a pure triplet), which makes CCSD(T) and B2GP-PLYP-D3(BJ) less sure.", "The methods disagree on the spin of Fe(CO)3⁻: the quartet is lower in B2GP-PLYP-D3(BJ), by up to 0.21 eV. The relaxed Fe(CO)3⁻ is taken as the doublet in every method.", "In the reference determinant of CCSD(T), Fe(CO)3⁻ is a mixture of spins (⟨S²⟩ is 1.29, against 0.75 for a pure doublet), which makes CCSD(T) and B2GP-PLYP-D3(BJ) less sure.", "In ωB97M-V, FeI(CO)2⁻ is a mixture of spins (⟨S²⟩ is 2.40, against 2.00 for a pure triplet), and no energy is corrected for that.", "In ωB97M-V, FeI(CO)3⁻ at the neutral's structure is a mixture of spins (⟨S²⟩ is 0.39, against 0.00 for a pure singlet), and no energy is corrected for that."]}, "run_times": ["search over shapes, conformers and spins, with the learned potential OrbMol-v2 (8 atoms): 23 s on 4 vCPUs (AMD EPYC).", "ωB97X-D3(BJ) relaxations of a neutral species, with its vibrations, and its single points in four functionals and with spin–orbit coupling, and its ions at that structure, its Hartree–Fock orbitals and its dipole in small fields, in PySCF, 3 runs (6 to 8 atoms): 1,096 to 3,148 s each on 8 vCPUs (AMD EPYC).", "CCSD(T) in a quadruple-zeta basis, in PySCF, 6 runs (8 atoms): 4,751 to 13,007 s each on 32 vCPUs (AMD EPYC, Intel Xeon).", "search over the ions' shapes, conformers and spins, with the learned potential OrbMol-v2, 3 runs (6 to 8 atoms): 34 to 63 s each on 4 vCPUs (AMD EPYC, Intel Xeon).", "ωB97X-D3(BJ) relaxations of a cation, with its vibrations, and its single points in four functionals and with spin–orbit coupling, in PySCF, 3 runs (6 to 8 atoms): 1,305 to 4,238 s each on 8 vCPUs (AMD EPYC).", "ωB97X-D3(BJ) relaxations of an anion, with its vibrations, and its single points in four functionals and with spin–orbit coupling, in PySCF, 3 runs (6 to 8 atoms): 1,923 to 3,032 s each on 8 vCPUs (AMD EPYC).", "CCSD(T) in a quadruple-zeta basis, in PySCF, 12 runs (6 to 7 atoms): 1,624 to 4,095 s each on 16 vCPUs (AMD EPYC, Intel Xeon).", "ωB97X-D3(BJ) relaxations of a neutral species, with its vibrations, and its single points in four functionals and with spin–orbit coupling, and its ions at that structure, its Hartree–Fock orbitals and its dipole in small fields, in PySCF, 2 runs (1 to 2 atoms): 21 to 43 s each on 4 vCPUs (AMD EPYC).", "CCSD(T) in a quadruple-zeta basis, in PySCF, 5 runs (1 to 2 atoms): 7 to 45 s each on 4 vCPUs (AMD EPYC).", "ωB97X-D3(BJ) relaxations of a cation, with its vibrations, and its single points in four functionals and with spin–orbit coupling, in PySCF, 2 runs (1 to 2 atoms): 26 to 61 s each on 4 vCPUs (AMD EPYC).", "ωB97X-D3(BJ) relaxations of an anion, with its vibrations, and its single points in four functionals and with spin–orbit coupling, in PySCF (1 atoms): 39 s on 4 vCPUs (AMD EPYC).", "ωB97X-D3(BJ) relaxations of an anion, in PySCF (2 atoms): 14 s on 4 vCPUs (AMD EPYC).", "a repeat of two charges' ωB97M-V single points, for the orbital between them, in PySCF (8 atoms): 480 s on 8 vCPUs (Intel Xeon)."]}